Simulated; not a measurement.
{"formula": "La2O2S", "space_group": "P-3m1", "property": "band gap under pressure", "method": {"name": "r²SCAN, from cells of slightly less and more volume with the shape and atoms relaxed, at 0 K", "program": "dft", "known_error": "In our tests of r²SCAN on nine mostly stiff crystals without moments, the gap's dE/d ln V was on average 1.0 eV from the measured one and its dE/dP 7 meV per GPa, though a soft crystal's error per GPa can be many times that."}, "notes": ["The remaining notes are on the crystal's structure and ground state.", "The gap in r²SCAN is typically 20 to 30% too narrow, by our tests."], "values": {"gap_slope_with_pressure_meV_per_GPa": 22.4, "gap_slope_with_log_volume_eV": -2.35, "least_direct_gap_slope_with_log_volume_eV": -3.31, "hydrostatic_bulk_modulus_GPa": 105}, "structure": {"cell": {"a": 4.059, "c": 6.962}, "sites": [["La", "2d", "1/3", "2/3", 0.2807], ["O", "2d", "1/3", "2/3", 0.6277], ["S", "1a", 0, 0, 0]], "relaxed_in": "r²SCAN", "starting_structure": "a measured one from the Crystallography Open Database"}, "ground_state": {"method": "r²SCAN", "program": "dft", "energy_above_hull_meV_per_atom": 0, "band_gap_eV": 3.38, "magnetic_order": "none"}, "notes_on_the_results": {"notes": ["With 2% less and more volume (steps of 0.02 in ln V), and the shape and atoms relaxed, the pressure changes by +2.19 and −2.00 GPa, which is a bulk modulus of 105 GPa. Each 1% of volume changes a by 0.33% and c by 0.34%.", "The r²SCAN gap changes by +45 meV when squeezed and by −49 meV when stretched, so dE/d ln V is −2.35 eV and dE/dP is 22.4 meV per GPa.", "The least direct gap changes by +64 meV when squeezed and by −69 meV when stretched, so its dE/d ln V is −3.31 eV and its dE/dP is 31.7 meV per GPa."]}, "run_times": {"this_property": ["r²SCAN relaxation in a fixed cell, 5 runs (5 atoms, 450 k-points): from 6 s (1 step) to 28 s (4 steps) on 4 vCPUs (AMD EPYC), summing to 88 s.", "r²SCAN single point with band energies, 3 runs (5 atoms, 144 k-points): from 5 s to 6 s (both of those: bands at 47 k-points) on 4 vCPUs (AMD EPYC), summing to 17 s.", "Together these used 7.0 vCPU-minutes."]}}